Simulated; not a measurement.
{"formula": "Er3Fe5O12", "space_group": "Ia-3d", "property": "magnetic ordering temperature, exchange couplings and magnons", "method": {"name": "r²SCAN linear response, with a classical Monte Carlo", "program": "Our DFT code and UppASD 6.0.2"}, "notes": ["The spins are turned slightly, with all the electrons free to relax, and the energy is mapped on E = −Σ J e·e over pairs of unit vectors, so a positive J favours parallel spins.", "In a ferrimagnet the Curie–Weiss temperature describes only the susceptibility far above the transition, and says little about the transition itself.", "The magnons are from linear spin-wave theory without anisotropy.", "The response leaves out the U with which the crystal was relaxed.", "The Curie–Weiss temperature is much rougher than an ordering temperature, and can have the wrong sign where couplings compete.", "A coupling's neighbours are the number of such pairs that an atom of its first site has, on average.", "With the same couplings, quantum spins S would have mean-field and Curie–Weiss temperatures (S + 1)/S times as large as these classical ones.", "An element's sites are numbered as they come in the structure.", "The remaining notes are on the crystal's structure and ground state.", "Er is calculated as trivalent, with its 4f electrons held in the core, so their moment and levels are left out. Its PAW file is pslibrary's, regenerated with an added f projector that was set by agreement with VASP.", "In our tests on oxides, the gap in r²SCAN with a U missed measured ones by 0.5 eV on average, and was about as often too wide as too narrow.", "r²SCAN+U can choose the wrong magnetic order, or give one to a crystal that really has none."], "structure": {"cell": {"a": 12.313}, "sites": [["Er", "24c", 0.125, 0, 0.25], ["Fe", "16a", 0, 0, 0], ["Fe", "24d", 0.375, 0, 0.25], ["O", "96h", 0.0261, 0.0582, 0.6511]], "relaxed_in": "r²SCAN+U (U = 2.5 eV on Fe)", "starting_structure": "a calculated one from the Materials Project"}, "values": {"curie_temperature_without_4f_moments_K": 531, "mean_field_temperature_without_4f_moments_K": 852, "curie_weiss_temperature_without_4f_moments_K": -992, "model_keeps_the_order": true, "magnon_bandwidth_meV": 125, "spin_wave_stiffness_meV_Å2": 742, "exchange_stiffness_pJ_per_m": 6.4, "mean_spins_with_what_they_induce_μB": {"Fe1": 4.69, "Fe2": 4.8}, "chief_couplings": [{"pair": "Fe1–Fe2", "distance_Å": 3.44, "neighbours": 6, "spins": "opposed", "J_meV": -48.8}, {"pair": "Fe2–Fe2", "distance_Å": 3.77, "neighbours": 4, "spins": "parallel", "J_meV": -2.5}, {"pair": "Fe2–Fe2", "distance_Å": 5.76, "neighbours": 8, "spins": "parallel", "J_meV": -3.3}, {"pair": "Fe1–Fe1", "distance_Å": 5.33, "neighbours": 2, "spins": "parallel", "J_meV": -3.9}, {"pair": "Fe1–Fe1", "distance_Å": 5.33, "neighbours": 6, "spins": "parallel", "J_meV": 0.4}]}, "ground_state": {"method": "r²SCAN+U", "program": "our DFT code", "energy_above_hull_meV_per_atom": 4, "magnetic_order_without_4f_moments": "ferrimagnetic"}, "notes_on_the_results": {"notes": ["In this calculation it is an insulator. The 4f spins of Er are left out, since those electrons are held in the core. So these results are for the other spins alone. In the real crystal the 4f spins couple to those, which can change the order, its temperature and its magnons, most where the other spins' own couplings are weak.", "All of one atom's couplings add up to: Fe1 +285, Fe2 +165 meV. In such a sum each counts as positive where it favours this order. The model fades them out between 7 and 14 Å, and each sum is of the faded ones, though the chief couplings are given whole. In the model, parallel spins lie 235 meV per spin above this order, with the structure held.", "In the model this order is stable against every small turn, so no spiral, canting or other order lies lower.", "The response is on a k-mesh of 27 points, with a smearing of 0.05 eV.", "For Cr, Mn, Fe and Ni, r²SCAN's couplings are usually too strong (judging by Alaei et al., arXiv:2504.15764). Classical spins order too low, which partly hides that in the temperature."]}, "run_times": {"this_property": ["Our DFT code, r²SCAN single point (80 atoms, 3×3×3 k-mesh, spin-polarised, light settings): 18 s on 16 vCPUs (Intel Xeon).", "Our DFT code, r²SCAN single point with exchange couplings (80 atoms, 3×3×3 k-mesh, spin-polarised): 26 min on 16 vCPUs (Intel Xeon).", "UppASD, classical Heisenberg Monte Carlo temperature scan with the model's ground state and spin waves (20 spins and 2,464 couplings per cell, supercells of some thousands of spins): 2.3 min on 2 vCPUs (AMD EPYC).", "Together these used 7.0 vCPU-hours."]}}